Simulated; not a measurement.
{"step": "HCN* → CH* + N*", "face": "PtSi(011)", "about": "Part of a network of reactions for the thermal atomic layer deposition of PtSi on itself. The slab was cut from the crystal at rev-vdW-DF2's lattice (a = 5.657, b = 3.626, c = 5.967 Å), and is 8.2 Å thick, with its lowest 50% of atoms held and Si outermost. In rev-vdW-DF2 it had the lowest surface energy of 37 endings of 9 low-index faces that aren't polar, each in its smallest cell, at chemical potentials midway between those of the film's equilibria with its two neighbouring solids. In rev-vdW-DF2's tests of this slab with Cl, CO and an adatom, a finer k-mesh than the energies' moved an energy of adsorption by up to 0.02 eV (1.4%), and more held layers by 0.11 eV (9.7%), where the percentages are of those energies' mean size.", "method": "Plane-wave PAW DFT in our DFT code. rev-vdW-DF2 made the structures and vibrations, from starts that learned potentials proposed, and r²SCAN+rVV10, optB88-vdW and RPBE are single points on those structures. optB88-vdW is close kin to rev-vdW-DF2, so their agreement shows little, and RPBE has no dispersion, so it binds large fragments too weakly. A star marks what is adsorbed. Each fragment is alone in its cell on a clean face, where a film that grows is crowded and rough. Energies are electronic, with no zero-point energy unless they say so. The slab is Pt48Si48, with its lowest 48 atoms held, in a cell of 1.58 nm² by 25 Å, with a dipole correction. Its k-mesh is 2×2 shifted for structures and 2×2 shifted for energies, which are extrapolated from a Gaussian smearing of 0.2 eV. Each energy had a search for lower electronic states. rev-vdW-DF2's also tested for a magnet, and the other methods have spin only where it found one. Wavenumbers are with the slab held still, so by the reduced mass the stretch of a bond to one of its atoms is too low, by up to about half where that atom is much the lighter. Reactants and products are each at their lowest found, and apart, from runs that aren't among those timed here. Free molecules and solids were relaxed in rev-vdW-DF2 too, in cells and meshes of their own, and each method has one cutoff for them and the slab. Atoms count as bonded within 1.22 times the sum of their covalent radii plus 0.1 Å, and hollows of different stacking aren't told apart.", "search": "The learned potential PET-MAD began 18 scans and 40 guesses with the bonds half made, and refined the lowest, which it also tried at 24 other places. Another learned potential climbed from 32 copies of the lowest tops. DFT tried 3 of the lowest paths, and a lower one may exist. Moves between sites and conformers are taken to be faster than the step. One calculator jumped between all these structures, which is the likely cause of any warning on its trajectory's energy.", "known_errors": ["Against 15 barriers of small molecules on Ru, Rh, Ir and NiAl, derived from measurements (three are those of functionals that match molecular beams, one of them RPBE), the mean absolute error was 0.41 eV (46% of the mean size) in rev-vdW-DF2, 0.50 (55%) in r²SCAN+rVV10, 0.35 (39%) in optB88-vdW and 0.16 (18%) in RPBE. On average rev-vdW-DF2 put the 7 from the gas 0.56 eV (77%) too low, the 5 splittings on the surface 0.29 eV (31%) too low and the 3 recombinations 0.28 eV (22%) too high. In rev-vdW-DF2, 29 differences between them of over 0.2 eV (0.87 on average) were 58% off, and 86% had the right sign. So rev-vdW-DF2 missed our pass mark (0.2 eV and 25%, with differences under 50% off and 85% right in sign). RPBE met it. Trends between faces are barely tested. No measured case had a halogen, a precursor or a large ligand, or was on Mo or a silicide.", "A random 162 steps were searched again on PET-MAD alone, about three times as hard and from another seed. In rev-vdW-DF2 its top was over 0.1 eV lower (about 14% of a typical barrier) in 24, and that much higher in 11. Only 10 of the lower ones were converged saddles that lead to the products, and those were at most 0.5 eV lower.", "As a test of the program alone, VASP made r²SCAN+rVV10 single points on the same structures for 1099 steps of smaller fragments without spin. Its barriers differed from our DFT code's by a mean 0.004 eV (0.6% of their mean size), and by at most 0.03."], "outcome": "The top is a saddle that was converged on DFT's forces, with a negative curvature along its mode. DFT relaxations from its two sides gave the structures before and after it. Those could stop at 0.05 eV/Å, so either may be a shelf and no true minimum.", "top_above_the_reactants_eV": {"rev-vdW-DF2": 2.12, "r²SCAN+rVV10": 2.11, "optB88-vdW": 1.91, "RPBE": 2.25, "range": "0.34 eV, 16% of their mean size (0.21 eV without RPBE)"}, "top_above_the_free_molecule_eV": {"rev-vdW-DF2": 0.95, "r²SCAN+rVV10": 0.72, "optB88-vdW": 0.76, "RPBE": 1.49, "range": "0.77 eV, 79% of their mean size (0.23 eV without RPBE)", "signs": "agree"}, "reaction_energy_eV": {"rev-vdW-DF2": 1.55, "r²SCAN+rVV10": 1.45, "optB88-vdW": 1.44, "RPBE": 1.68, "range": "0.24 eV, 16% of their mean size (0.11 eV without RPBE)", "signs": "agree"}, "rates": {"about": "By transition-state theory, at kT/h over the highest in free energy of the top and the two sides, with no tunnelling, diffusion or count of equivalent paths. Where two fragments meet, a constant is per site, and is to be multiplied by both coverages. The adsorbate's atoms vibrate harmonically on a rigid slab, with imaginary modes and those under 50 cm⁻¹ raised to that, which understates the entropy of what is loosely bound.", "°C": [200, 300, 400], "forward": {"rev-vdW-DF2_zero_point_change_to_the_top_eV": -0.06, "rev-vdW-DF2_prefactor_over_the_top_at_300_°C_per_s": "3.1e+12", "log10_rate_constant_per_s": {"rev-vdW-DF2": [-9.4, -5.6, -2.9], "r²SCAN+rVV10": [-9.4, -5.6, -2.8], "optB88-vdW": [-7.3, -3.8, -1.3], "RPBE": [-10.9, -6.8, -3.9], "range": [3.6, 3.0, 2.6], "range_without_RPBE": [2.1, 1.8, 1.6]}}, "backward": {"rev-vdW-DF2_zero_point_change_to_the_top_eV": -0.03, "rev-vdW-DF2_prefactor_over_the_top_at_300_°C_per_s": "5.3e+12", "log10_rate_constant_per_s": {"rev-vdW-DF2": [6.9, 8.0, 8.7], "r²SCAN+rVV10": [6.0, 7.2, 8.0], "optB88-vdW": [7.9, 8.8, 9.4], "RPBE": [7.0, 8.0, 8.7], "range": [1.9, 1.6, 1.4], "range_without_RPBE": [1.9, 1.6, 1.4]}}, "from_the_gas": {"about": "Of an ideal gas that is trapped at every collision, and then either leaves or takes this step, on 15 sites a nm².", "collisions_per_site_and_s_at_10_Pa": [16000.0, 14000.0, 13000.0], "log10_chance_per_collision": {"rev-vdW-DF2": [-14.4, -12.6, -11.3], "r²SCAN+rVV10": [-12.0, -10.6, -9.6], "optB88-vdW": [-12.5, -11.0, -9.9], "RPBE": [-20.2, -17.3, -15.3], "range": [8.2, 6.7, 5.7], "range_without_RPBE": [2.4, 2.0, 1.7]}}}, "in_rev-vdW-DF2": {"apart": {"HCN*": "C to 1 Si; N to 1 Si", "CH*": "C to 1 Pt and 2 Si", "N*": "N to 2 Si"}, "along_the_path": {"before": {"eV_against_the_top_on_the_structures_mesh": -0.71, "parting_C1–N3_Å": 1.46, "bonded": "C to 2 Si; N to 2 Si"}, "top": {"eV_against_the_top_on_the_structures_mesh": 0.0, "parting_C1–N3_Å": 2.13, "bonded": "C to 2 Si; N to 2 Si"}, "after": {"eV_against_the_top_on_the_structures_mesh": -0.98, "parting_C1–N3_Å": 3.07, "bonded": "C to 1 Pt and 2 Si; N to 1 Pt and 2 Si"}}, "at_the_top": {"bonds_to_the_slab_Å": {"C1–Si(s)": [1.85, 1.87], "N3–Si(s)": [1.72, 1.75]}, "own_bonds_Å": {"C1–H2": 1.09}, "bader_charge_e": -2.92, "bader_charges_e": {"C1": -1.31, "H2": 0.09, "N3": -1.71}, "work_function_eV": {"clean": 5.07, "with_it": 4.96}, "largest_move_of_a_slab_atom_Å": 1.5, "wavenumbers_cm-1": "355i 220 494 546 599 676 689 853 3082", "structure_Å": "C1 0.00 0.00 1.59; H2 0.08 0.07 2.68; N3 0.04 -2.08 1.09; Si(s) 0.71 1.05 0.21; Si(s) -1.19 -0.99 0.57; Si(s) 0.89 -2.48 -0.38"}}, "notes": ["No barrier was sought between the gas and its adsorbed state."], "notes_on_the_results": {"doubts": ["CH* moves an atom of the slab by 0.8 Å, so it doesn't simply lie on the face as that was cut.", "N* moves an atom of the slab by 1.58 Å, so it doesn't simply lie on the face as that was cut.", "The top moves an atom of the slab by 1.5 Å, so it doesn't simply lie on the face as that was cut.", "The minimum just after the top lies 0.39 eV below the products apart, so the way back from there is that much higher."]}, "run_times": ["a search for a fragment's poses with the learned potential PET-MAD (99 atoms): 216 s on 16 vCPUs (AMD EPYC).", "a search for a step's saddles with the learned potential PET-MAD (99 atoms): 1,393 s on 16 vCPUs (Intel Xeon).", "rev-vdW-DF2 search for a saddle and its ends in our DFT code, with the learned potential PET-MAD choosing the steps, 2 runs (99 atoms): 759 to 1,652 s each on 16 vCPUs (AMD EPYC, Intel Xeon).", "rev-vdW-DF2 relaxation of a slab in our DFT code (96 atoms): 43 s on 16 vCPUs (AMD EPYC).", "rev-vdW-DF2 single point on a slab in our DFT code, with a search for lower electronic states, 3 runs (96 to 99 atoms): 25 to 295 s each on 16 vCPUs (AMD EPYC).", "r²SCAN+rVV10 single point on a slab in our DFT code, with a search for lower electronic states, 2 runs (96 to 99 atoms): 137 to 257 s each on 16 vCPUs (AMD EPYC, Intel Xeon).", "optB88-vdW single point on a slab in our DFT code, with a search for lower electronic states, 2 runs (96 to 99 atoms): 42 to 70 s each on 16 vCPUs (AMD EPYC, Intel Xeon).", "RPBE single point on a slab in our DFT code, with a search for lower electronic states, 2 runs (96 to 99 atoms): 25 to 37 s each on 16 vCPUs (AMD EPYC).", "searches for saddles and their ends with a learned potential, and not DFT (99 atoms): 22 s on one shared H100.", "rev-vdW-DF2 force constants of an adsorbate by finite differences in our DFT code (99 atoms): 820 s on 16 vCPUs (Intel Xeon)."]}